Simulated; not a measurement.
{"formula": "HfMn4Sn", "space_group": "F-43m", "property": "optical response and colour of a metal", "method": {"name": "r²SCAN", "program": "dft", "known_error": "In our tests on 21 metals, its reflectance near 633 nm missed the measured one by 4 percentage points in the median, but by 19 to 28 in copper, TiN and AuAl₂, and in an earlier test by 38 in VN."}, "notes": ["The spectrum is that of independent particles, without local fields or spin–orbit coupling. The free electrons' damping isn't calculated, but taken as 0.1 eV. The transitions between bands are smeared by 0.1 eV, and their lifetimes, which would smooth peaks and dips, are left out.", "A reflectance is a flat surface's at normal incidence, and the colour is that of its mirror reflection in daylight. They and ε are means over polarisations. The film is free-standing and has that mean ε, and the sunlight is AM1.5G. The sphere is far smaller than the wavelength, and a value for a range is a mean over photon energy.", "These are the figures of the magnetic order that is given, and can change much with that order. The plasma energy and colour can be far off if the moments are false. Its magnetic order, with its orbitals, has less symmetry than the structure, and so adds to any difference between polarisations. Domains, or warmth, would average that part out.", "The lowest plasmon is taken as the first energy at which ε₁ rises through zero with an ε₂ under 2, or under 5 if that zero is sharp. The strongest peak of energy loss can lie far higher. Over 8 eV ε₁ often grazes zero, so the plasmon can be many eV wide, and another zero could have counted. Its energy hasn't been tested against measurement.", "The remaining notes are on the crystal's structure and ground state.", "r²SCAN can give a metal moments that are too large, or that the real one lacks, and can choose the wrong order.", "r²SCAN's large moments on Mn made several metals' volumes over 5% too large in our tests."], "caution": "The crystal's structure or ground state is in some doubt; see the notes after the results.", "values": {"unscreened_plasma_energy_of_free_electrons_eV": 2.17, "lowest_plasmon_eV": 16.88, "interband_onset_eV": null, "reflectance_percent": {"450 nm": 53, "550 nm": 58, "633 nm": 58, "650 nm": 58}, "permittivity_at_633_nm": {"ε1": 0.26, "ε2": 27}, "interband_ε2": {"0.5 eV": 72, "0.75 eV": 46, "1 eV": 46, "1.25 eV": 33, "1.5 eV": 30, "2 eV": 26, "3 eV": 16, "5 eV": 8.7}, "colour_CIELAB": {"L*": 80, "a*": -1, "b*": 4, "C*": 4}, "sunlight_absorbed_by_an_opaque_piece_percent": 41, "daylight_through_a_10_nm_film_percent": 19, "width_of_hyperbolic_range_eV": null, "absorption_of_a_small_sphere_in_water_um2_per_um3": {"400 to 700 nm": 13, "700 to 1350 nm": 4.1}, "mean_interband_ε2_from_800_to_2500_nm": 43}, "structure": {"cell": {"a": 7.239}, "sites": [["Hf", "4a", 0, 0, 0], ["Mn", "16e", 0.6246, 0.6246, 0.6246], ["Sn", "4c", 0.25, 0.25, 0.25]], "relaxed_in": "r²SCAN", "starting_structure": "a calculated one from the Alexandria database"}, "ground_state": {"method": "r²SCAN", "program": "dft", "energy_above_hull_meV_per_atom": 61, "magnetic_order": "antiferromagnetic"}, "notes_on_the_results": {"notes": ["The free electrons' plasma energy is 2.17 eV (2.2 at 24° from a, 2.2 at 24° from b and 2.0 along c). The mean ε₁ first rises through zero at 0.67 eV, but with an ε₂ of 53 that is too damped to count as a plasmon. The lowest zero that is sharp, or has little loss, is the plasmon at 16.88 eV.", "The mean ε₂ of the transitions between bands is already over 1 at 0.3 eV, the lowest energy that is looked at, so no onset is given. A clear window, in which it stays under 1 just above the plasmon, is looked for only where the plasmon lies under 5 eV.", "At 633 nm, by axis, ε is −0.37 + 27i along b, −0.37 + 27i along a and 1.5 + 27i along c.", "The absorption of a small sphere of it in water has no strong, clear peak between 0.5 and 5 eV, but rises to 61 μm² per μm³ by 5 eV. The sphere's plasmon needs ε₁ near −3.5 and a small ε₂.", "From 1.65 eV to 2.79 eV, ε₁ is negative for one polarisation and positive for another, and that is the widest of several such stretches. But to count as hyperbolic it has to be larger in size than ε₂ in both, and no such range is 0.05 eV wide. Within that stretch it comes nearest at 2.20 eV, where ε is −4.8 + 23i along b and 1.8 + 23i along c.", "The order of its spins splits polarisations that the structure makes alike, so its contrast between polarisations and any hyperbolic range may owe something to that order, and aren't given as values.", "The remaining notes are on the crystal's structure and ground state.", "In its magnetic order, a distortion strains the crystal by up to 1.1% and shifts atoms by up to 0.03 Å, which is averaged out in the structure that is given."]}, "run_times": {"this_property": ["r²SCAN single point with independent-particle optics (12 atoms, 490 k-points, 245-point k-mesh for the optics, 209 bands, k·p interpolation between the k-points, spin-polarised): 95 s on 16 vCPUs (AMD EPYC)."]}}